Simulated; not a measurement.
{"formula": "KCd2F6", "space_group": "P-31m", "property": "magnetic ground state among collinear orders", "method": {"name": "r²SCAN", "program": "dft", "known_error": "On oxides and halides that come out as metals without a U in our tests, it told rightly whether a magnet has a net moment or is an antiferromagnet in 25 of 44, and gave moments to 32 of 38 that have no magnetic order. Its competing phases and elements may have used any of our builds. Put on one zero, their energies agreed within 0.13 meV per atom in nine of ten, but about one magnetic run in fifty ended in another state."}, "notes": ["The moments are spins alone, and a site's is that within a sphere whose radius is about 0.4 of its atom's shortest bond.", "r²SCAN can give a metal moments that are too large, or that the real one lacks, and can choose the wrong order."], "caution": "Some of these results are doubtful; see the notes after them.", "structure": {"cell": {"a": 5.878, "c": 5.378}, "sites": [["K", "1a", 0, 0, 0], ["Cd", "2d", "1/3", "2/3", 0.5], ["F", "6k", 0.3725, 0, 0.2877]], "relaxed_in": "r²SCAN", "starting_structure": "a calculated one from the Alexandria database"}, "values": {"magnetic_order": "ferromagnetic", "kind_of_order_is_decided_in_this_method": false, "net_moment_μB_per_formula_unit": 1.0, "magnetisation_T": 0.072, "site_moments_μB": {"Cd": 0.11, "F": 0.14}, "spin_polarisation_at_fermi_level_percent": -100, "whole_band_gap_of_the_insulating_spin_eV": 5.52, "list_of_orders": [{"order": "parallel spins", "energy_meV_per_magnetic_atom": 0}, {"order": "no moments", "energy_meV_per_magnetic_atom": 54}]}, "ground_state": {"method": "r²SCAN", "program": "dft", "energy_above_hull_meV_per_atom": 93}, "notes_on_the_results": {"notes": ["By their coarse meshes of k-points, the list's energies can be several meV off.", "The polarisation is averaged over about 0.1 eV, and is negative since it favours the minority spin.", "The magnetic order is undecided, since a rougher run with opposed spins, which are slight within the atomic spheres, ended near or below parallel spins and wasn't followed up. The values are for the lowest of the other states.", "No state is clearly lower than this one, of those found from seven collinear starts. The list's distances and energies, per Cd, are from rougher runs with fewer k-points, on the structure relaxed from parallel spins. With the full k-points, and relaxed only where that promised a gain, the best other state lies 55 meV per Cd higher. One rougher run, whose opposed spins are slight within the atomic spheres, ended 0.3 meV per Cd above parallel spins, and isn't counted among the other states. So parallel spins may lead by less or not at all.", "It is a half-metal, with its gap in the majority spin. The crystal's carriers and moments are those of holes in its anions' p bands. A functional without exact exchange spreads such holes too far, and so can a hybrid on the same symmetric structure. A real crystal would probably trap them, on single anions or in bonds between two, and not be a magnetic metal."]}}